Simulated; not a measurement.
{"formula": "YAgHfS4", "space_group": "Imma", "property": "surface energy and band edges", "of": {"face": "(0 0 1)", "terminations": ["Hf2S4, with Ag at 1.33 Å beneath it as cut", "Ag, with 2 S at 1.20 Å beneath it as cut"]}, "method": {"name": "r²SCAN on a slab, with HSE06 for the band edges that are marked so", "program": "dft", "known_error": "In our tests on ten faces, ionisation energies were on average 0.4 eV off in HSE06 and 0.8 in r²SCAN, and up to 1.1 and 1.7 too low (MgO), and seven faces' affinities 0.3 and 0.4 eV off on average, and up to 0.9 and 1.2; the surface energy is untested."}, "notes": ["The band edges are the crystal's own, and leave out the face's states in the gap, which either side may hold.", "The cut breaks 3.4 Ag–S (2.57 Å), 3.4 Hf–S (2.53 Å) and 3.4 Y–S (2.75 Å) bonds per nm², for the two new faces together.", "The slab's two sides differ, so its energy and stress are their means, and any pair of numbers is in the order of the terminations.", "The slab is bare and stoichiometric. A learned potential (PET-OMat) chose its cut and starting positions, from which r²SCAN relaxed it, with its middle held. A reconstruction may have been missed.", "The values leave out spin–orbit coupling.", "The remaining notes are on the crystal's structure and ground state.", "r²SCAN puts Cu's and Ag's filled d levels too high, so such a compound's gap is typically 0.6 to 1.1 eV too narrow, and can close."], "caution": "Some of these results are doubtful; see the notes after them.", "structure": {"cell": {"a": 7.56, "b": 7.89, "c": 11.002}, "sites": [["Ag", "4e", 0, 0.25, 0.6291], ["Y", "4a", 0, 0, 0], ["Hf", "4c", 0.25, 0.25, 0.25], ["S", "8h", 0, 0.0276, 0.249], ["S", "8i", 0.2439, 0.25, 0.0198]], "relaxed_in": "r²SCAN", "starting_structure": "a calculated one from the Alexandria database", "slab": {"atoms": 84, "thickness_A": 16.5, "surface_cell": {"a": 7.89, "b": 15.12, "gamma": 90.0}}}, "values": {"mean_surface_energy_J_per_m2": 0.58, "ionisation_energy_eV": [5.9, 5.43], "electron_affinity_eV": [4.82, 4.35], "ionisation_energy_hse06_eV": [6.26, 5.82], "electron_affinity_hse06_eV": [4.6, 4.15], "filled_surface_states_above_valence_top_eV": 0.45, "mean_tensile_surface_stress_averaged_over_directions_N_per_m": 0.6, "outer_atoms_move_out_from_slab_middle_A": [{"S": {"least": 0.01, "greatest": 0.11}, "Hf": -0.28}, {"Ag": -1.37}]}, "ground_state": {"method": "r²SCAN", "program": "dft", "energy_above_hull_meV_per_atom": 0, "magnetic_order": "none"}, "notes_on_the_results": {"notes": ["Relaxing forms new Ag–S bonds of 2.82 Å in place of severed ones, and doubles the face's cell.", "It moves Ag atoms by up to 2.4 Å, so the values are of a face that has rearranged, and may no longer end as it was cut.", "The surface stress isn't converged with thickness: a thinner slab gives 0.9 N/m.", "Another cut of this face, which the learned potential puts about as low or lower, wasn't calculated to the end or failed a check."]}, "run_times": {"this_property": ["The learned potential PET-OMat, first guess at the structure, which DFT may not use (14 atoms): 8 s on 4 vCPUs (Intel Xeon).", "The learned potential PET-OMat, screening and relaxations of candidate slabs, 3 runs (at most 128 atoms): from 2.3 min (1 face) to 13 min (12 faces) on 16 vCPUs (AMD EPYC), summing to 18 min.", "r²SCAN single point, 20 runs: from 8 s (28 atoms, 30 k-points) to 3.3 min (84 atoms, 28 k-points, cell with vacuum) on 16 vCPUs (AMD EPYC), summing to 17 min.", "r²SCAN single point, 2 runs: 10 s (14 atoms, 45 k-points) and 27 s (28 atoms, 24 k-points) on 4 vCPUs (AMD EPYC).", "r²SCAN relaxation in a fixed cell, 6 runs (6 k-points, cell with vacuum): from 43 s (56 atoms, 6 steps) to 4.2 min (84 atoms, 11 steps) on 16 vCPUs (AMD EPYC), summing to 14 min.", "r²SCAN single point with band energies, 3 runs (84 atoms, cell with vacuum): from 2.4 min to 3.6 min (both of those: 6 k-points, bands at 17 k-points) on 16 vCPUs (AMD EPYC), summing to 8.6 min.", "r²SCAN single point with band energies, 2 runs (14 atoms, bands at 1 k-point): 7 s (3×3×3 k-mesh) and 8 s (48 k-points) on 4 vCPUs (AMD EPYC).", "HSE06 single point, 4 runs: from 17 s (14 atoms, 48 k-points) to 5.6 min (56 atoms, 6 k-points, cell with vacuum) on 16 vCPUs (AMD EPYC), summing to 8.7 min.", "Together these used 18 vCPU-hours.", "These runs were for 5 cuts of its faces together."]}}